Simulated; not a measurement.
{"formula": "Sr2PtZn3Al4", "space_group": "P-4m2", "property": "orbital make-up of the electronic states", "method": {"name": "r²SCAN, with Löwdin's projections of the states", "program": "our DFT code", "known_error": "In our tests on 61 crystals, our DFT code and VASP agreed within 0.05 eV on a centre and 1 point on a share nine times in ten, but another choice of orbitals often changes a share by 10 to 60% of itself, and typically moves a centre by 0.1 eV, or by 0.3 for an early metal's d and 0.7 for a metal's p."}, "notes": ["Our DFT code projects the states on free atoms' orbitals, made orthogonal by Löwdin's method, and our own script averages over energy, so counts and shares are approximate.", "A shell's centre is the mean energy of the middle 80% of its filled states, over all its element's atoms, and its marks are the means around their 10% and 90% points. Its count includes its share of the bonds, so a formally empty shell has one too.", "In our tests against measurement (in arXiv:1505.05245 and arXiv:2007.11150), r²SCAN put the d states of Zn and Cd 1.6 to 3.2 eV too high.", "Energies are from the Fermi level, and states are counted down to −12 eV, or −17 for Zn 3d and Al 3p. A shell may have gaps between its marks, so its centre is a mean and needn't be a level. Weight in a distant band can pull a mark far out, and the centre too.", "Densities of states are of both spins, and are converged to about 5%, except beside narrow peaks and in dips. Those at the Fermi level are averaged over about 0.1 eV, so beside a steep edge they take in its tail.", "The rest of the states lies in shells that aren't named, such as most elements' outer s, or in no orbital, as between the atoms. Most metals' empty p shells aren't projected on, so their neighbours' counts and shares take in part of that weight.", "The empty d shell of Sr is projected on for the shares, and not for the counts.", "The d shell of Sr is wide enough to take in part of the neighbours' states, so its weight at the Fermi level can be too high.", "These states are calculated without spin–orbit coupling, which would split Pt 5d."], "values": {"filled_shells": {"Pt 5d": {"electrons_per_atom": 9.2, "centre_eV": -3.59, "lower_mark_eV": -4.9, "upper_mark_eV": -2.0}, "Zn 3d": {"electrons_per_atom": 9.9, "centre_eV": -7.56, "lower_mark_eV": -7.8, "upper_mark_eV": -7.4}, "Al 3p": {"electrons_per_atom": 2.8, "centre_eV": -2.62, "lower_mark_eV": -6.6, "upper_mark_eV": -0.4}}, "states_at_the_fermi_level_per_eV_per_atom": 0.43, "mean_states_per_eV_per_atom_in_ranges_from_the_fermi_level": {"−1.5 to 0 eV": 0.46, "−0.3 to 0 eV": 0.45, "0 to 0.3 eV": 0.41, "0 to 1.5 eV": 0.33}, "shares_at_the_fermi_level_percent": {"Al 3p": 45, "Sr 4d": 27, "Pt 5d": 7, "Zn 3d": 1, "the rest": 20}, "states_at_the_fermi_level_per_eV_per_atom_of_its_element": {"Sr 4d": 0.58, "Pt 5d": 0.32, "Zn 3d": 0.014, "Al 3p": 0.49}}, "structure": {"cell": {"a": 4.327, "c": 10.893}, "sites": [["Sr", "2g", 0, 0.5, 0.2449], ["Pt", "1a", 0, 0, 0], ["Zn", "1b", 0.5, 0.5, 0], ["Zn", "2g", 0, 0.5, 0.638], ["Al", "1c", 0.5, 0.5, 0.5], ["Al", "1d", 0, 0, 0.5], ["Al", "2g", 0, 0.5, 0.8809]], "relaxed_in": "r²SCAN", "starting_structure": "a calculated one from the Alexandria database"}, "ground_state": {"method": "r²SCAN", "program": "our DFT code", "energy_above_hull_meV_per_atom": 84, "magnetic_order": "none"}, "notes_on_the_results": {"notes": ["Within 1.5 eV of the Fermi level the density of states, per eV and atom and averaged over about 0.1 eV, is highest (0.54) at −1.20 eV. It stays above half of that from −2.28 to +1.08 eV, which reaches beyond those 1.5 eV. Within 1.5 eV of the Fermi level it is lowest (0.23) at +1.20 eV."]}, "run_times": {"this_property": ["Our DFT code, r²SCAN single point with density of states, 2 runs (10 atoms, 256 k-points, 1,350-point k-mesh for the density of states): 19 to 21 s each on 16 vCPUs (AMD EPYC).", "Of these, the runs added for the analysis of the shells (methods run: r²SCAN) used 5.6 vCPU-minutes.", "Of these, the runs added for the analysis of the Fermi level (methods run: r²SCAN) used 5.1 vCPU-minutes.", "A calculation may also rest on runs that weren't added for it."]}}